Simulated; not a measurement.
{"formula": "K3AgMn2Br9", "space_group": "P-3m1", "property": "magnetic ground state among collinear orders", "method": {"name": "r²SCAN+U+rVV10 (U = 1.7 eV on Mn)", "program": "dft", "known_error": "On oxides and halides with a U in our tests, it told rightly whether a magnet has a net moment or is an antiferromagnet in 158 of 184, missed measured ordered moments by 0.3 μB on average, and gave an order to 10 of 11 that really have none. Its competing phases and elements may have used any of our builds. Put on one zero, their energies agreed within 0.13 meV per atom in nine of ten, but about one magnetic run in fifty ended in another state."}, "notes": ["The moments are spins alone, and a site's is that within a sphere whose radius is about 0.4 of its atom's shortest bond.", "A label such as Br2 counts that element's sites, in the structure's order.", "The polarisation is averaged over about 0.1 eV."], "caution": "Some of these results are doubtful; see the notes after them.", "values": {"magnetic_order": "ferromagnetic", "kind_of_order_is_decided_in_this_method": true, "net_moment_μB_per_formula_unit": 9.0, "magnetisation_T": 0.24, "site_moments_μB": {"Ag": -0.15, "Mn": 4.38, "Br2": -0.03}, "spin_polarisation_at_fermi_level_percent": 100, "whole_band_gap_of_the_insulating_spin_eV": 3.76, "list_of_orders": [{"order": "parallel spins", "energy_meV_per_magnetic_atom": 0}, {"order": "spins opposed in all of the Mn–Mn pairs at 5.30 Å and none at 7.48 Å", "energy_meV_per_magnetic_atom": 35}, {"order": "spins opposed in none of the Mn–Mn pairs at 5.30 Å and 1/3 at 7.48 Å", "energy_meV_per_magnetic_atom": 62}, {"order": "spins opposed in 1/3 of the Mn–Mn pairs at 5.30 Å and 2/3 at 7.48 Å", "energy_meV_per_magnetic_atom": 70}]}, "structure": {"cell": {"a": 7.483, "c": 9.182}, "sites": [["K", "1a", 0, 0, 0], ["K", "2d", "1/3", "2/3", 0.3426], ["Ag", "1b", 0, 0, 0.5], ["Mn", "2d", "1/3", "2/3", 0.8327], ["Br", "3e", 0.5, 0, 0], ["Br", "6i", 0.1697, 0.8303, 0.6725]], "relaxed_in": "r²SCAN+U+rVV10 (U = 1.7 eV on Mn)", "starting_structure": "a calculated one from the Alexandria database"}, "ground_state": {"method": "r²SCAN+U+rVV10", "program": "dft", "energy_above_hull_meV_per_atom": 48}, "notes_on_the_results": {"notes": ["By their coarse meshes of k-points, the list's energies can be several meV off.", "The pairs that Br bridges at over 140° are Ag–Br–Mn at 5.29 Å (179°), all opposed; and Mn–Br–Mn at 5.30 Å (180°), all parallel.", "This is the lowest state found from 11 collinear starts. The list's distances and energies, per Mn, are from rougher runs with fewer k-points, on the structure relaxed from parallel spins. With the two compared states relaxed and with the full k-points, the best other state lies 36 meV per Mn higher. The list leaves out further states, from +73 up.", "The Mn ions lie on a symmetry axis and, by a rough count from the net moment, may have their d level partly filled, and no run started from a Jahn–Teller distortion that alternates from ion to ion. So r²SCAN+U+rVV10 could have missed a gap that needs such a distortion, or an order of the orbitals or charges.", "The electrons with a U may settle in several states, and this is the lowest that a search found in this cell.", "The ground state's Fermi level lies about 0.6 eV below a gap of about 1.8 eV, with 1 hole between them for every 15 atoms. It is a half-metal, with its gap in the minority spin.", "The crystal comes out as a metal with its U, which suits insulators: a U favours moments, and an order of charges or orbitals that would open a gap can be missed."]}}